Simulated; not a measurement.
{"formula": "Hf2TiNi2Pd2P4", "space_group": "Pm", "property": "band gap", "method": {"name": "HSE06, without phonons or spin–orbit coupling, but for the values that name the coupling", "program": "dft", "known_error": "In our tests HSE06 closed several narrow gaps, of up to 0.3 eV, and an optical one of 0.75 eV. A zero can also be false where the real crystal has a lower symmetry."}, "structure": {"cell": {"a": 6.269, "b": 3.703, "c": 7.135, "beta": 90.6}, "sites": [["Hf", "1a", 0, 0, 0], ["Hf", "1b", 0.0638, 0.5, 0.6202], ["Ti", "1a", 0.5027, 0, 0.1426], ["Ni", "1a", 0.8954, 0, 0.3671], ["Ni", "1b", 0.1572, 0.5, 0.2534], ["Pd", "1a", 0.3893, 0, 0.7334], ["Pd", "1b", 0.6813, 0.5, 0.8752], ["P", "1a", 0.2749, 0, 0.4115], ["P", "1a", 0.7793, 0, 0.6684], ["P", "1b", 0.2915, 0.5, 0.9559], ["P", "1b", 0.7809, 0.5, 0.2126]], "relaxed_in": "r²SCAN", "starting_structure": "a calculated one from the Open Quantum Materials Database"}, "values": {"band_gap_eV": 0.0, "band_gap_with_spin_orbit_eV": 0.0}, "ground_state": {"method": "r²SCAN", "program": "dft", "energy_above_hull_meV_per_atom": 37, "band_gap_eV": 0.0, "band_gap_with_spin_orbit_eV": 0.0, "magnetic_order": "none"}, "notes_on_the_results": {"notes": ["The valence and conduction bands overlap, by at least 0.29 eV.", "When HSE06 is made self-consistent with spin–orbit coupling, any gap is still under 0.05 eV."]}, "run_times": {"this_property": ["HSE06 single point with band energies (11 atoms, 96 k-points, bands at 12 k-points): 46 s on 16 vCPUs (AMD EPYC).", "HSE06+SOC single point with band energies (11 atoms, 96 k-points, bands at 2 k-points): 3.9 min on 32 vCPUs (AMD EPYC).", "Together these used 2.3 vCPU-hours."]}}